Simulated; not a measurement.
{"subject": "Diffusion of H along the Σ27 (115)[1-10] symmetric tilt boundary of Cu (fcc)", "series": ["Solutes and the host's own atoms diffusing along the Σ27 (115)[1-10] symmetric tilt boundary of Cu (fcc), in which the moving element changes", "Diffusion of H along grain boundaries of Cu (fcc), in which the boundary changes", "Diffusion of H along the Σ27 (115)[1-10] symmetric tilt boundary of metals, in which the host changes"], "method": "Plane-wave PAW r²SCAN in our DFT code, at a cutoff of 510 eV, with no spin–orbit coupling, zero-point energy, tunnelling or entropy. The periodic cell has 216 sites and one defect, 7.6 Å from its images. Its size is fixed, as are the atoms at its second boundary, 12.5 Å away. The perfect crystal's cell has 108 sites, and meshes that are about as dense. A learned potential proposed the defect's forms and the hops between them, some of several atoms at once, within about 4.5 Å of the boundary. An optimiser of ours then relaxed on r²SCAN's forces the forms that might be lowest, and the forms and saddles of the lowest routes, aiming at 0.03 eV/Å, on 3 k-points and with a Gaussian smearing of 0.25 eV. Those runs had no spin. Hops in which atoms pass from site to site in a ring round the cell were left out. Each relaxed hop was traced from end to end, in steps that move no atom by more than about 0.7 Å, so a short one may have no points but its ends and its top. No frequencies were calculated. Each energy is a single point on 24 k-points, with a search for lower electronic states, extrapolated from a smearing of 0.15 eV. There the program solves a few k-points and interpolates to the rest, and the search's trials take a coarser mesh. The other methods are such single points on r²SCAN's deciding structures, on 24 k-points, scaled to their own volume of Cu: PBEsol (480 eV, lengths × 0.9964) and RPBE (480 eV, lengths × 1.0269). Lengths, charges and moments are r²SCAN's. A route is a chain of hops that carries H on without end, at least partly along the named direction, and its migration barrier is its highest point over that defect's lowest form. Each activation energy counts from the lowest state in its own cell, so where the boundary binds the mover it can have a higher one than the crystal and still carry more. An activation energy adds the cost of forming that defect from the lowest state of H in the same cell, with the host's atoms taken from or given to the perfect crystal. H was made to travel only as an interstitial.", "known_errors": "In random cases without a gap, a second search, twice as hard and on another potential, changed the easiest direction's value by 0.03 eV on average (2% of the mean value), and by over 0.1 eV in 4 of 32, and the other direction's by 0.02 eV on average (1% of the mean value), and by over 0.1 eV in 3 of 32. In tests, mostly of metals' grain boundaries, a new search in a cell of about twice the area changed the easiest direction's value by 0.15 eV on average (8% of the mean value), and by over 0.1 eV in 7 of 12, and the other direction's by 0.13 eV on average (6% of the mean value), and by over 0.1 eV in 3 of 11. One ordered boundary or interface at 0 K isn't a real one, which is more disordered and has many routes.", "lab_check": "This sort missed its lab check, of activation energies in metals. Differences between guests in one metal were off by 0.41 eV, or 148% of their measured size. Differences between metals' self-diffusion were off by 0.50 eV, or 54% of their measured size. Most guests' measurements are of the triple product, which includes segregation, and were compared with the route's top over the guest in the perfect crystal. The median of three of our higher-energy boundaries stood for a polycrystal. Each was taken in its easiest direction, though a real polycrystal needs the harder ones too.", "clean_boundary": {"method": "r²SCAN", "crystal": "fcc", "sigma": 27, "disorientation_deg": 31.59, "energy_J_m2": 0.767, "excess_volume_A": 0.1, "work_of_separation_J_m2": 3.08, "roomiest_hole_radius_A": 1.9, "roomiest_hole_radius_in_the_bulk_A": 1.79, "repeat_in_coincidence_cells": 2, "found_by": "A search of 4,129 trials on interatomic potentials, ranked by the learned PET-MAD, varied the grains' slide, the boundary's number of atoms and its repeat, at the crystal's composition. r²SCAN relaxed the lowest candidates, and this is the lowest of those that ended soundly, or the simplest that ties with it. Another form lies within 3% of its energy."}, "in_the_perfect_crystal": [{"defect": "H on a site", "searched": {"PET-MAD": {"starts": 5, "forms": 1}, "r²SCAN": {"forms": 1}}, "forms": [{"form": "A", "H": {"neighbours_A": {"Cu": [1.69, 1.69, 1.69]}, "next_atom_beyond_those_A": 2.79, "Voronoi_volume_A3": 10.0, "from_the_nearest_Cu_site_A": 1.2, "Bader_charge_e": -0.24}, "over_the_lowest_form_eV": {"r²SCAN": 0.0}}], "lowest_form_over_the_lowest_state_of_H_here_eV": {"r²SCAN": 0.96, "PBEsol": 1.08, "RPBE": 0.84}}, {"defect": "H as an interstitial", "searched": {"PET-MAD": {"starts": 23, "forms": 2, "paths": 8}, "r²SCAN": {"forms": 2, "paths": 1}}, "forms": [{"form": "A", "H": {"neighbours_A": {"Cu": [1.83, 1.83, 1.83, 1.83, 1.83, 1.83]}, "next_atom_beyond_those_A": 3.11, "Voronoi_volume_A3": 6.1, "Bader_charge_e": -0.28}, "over_the_lowest_form_eV": {"r²SCAN": 0.0}}, {"form": "B", "H": {"neighbours_A": {"Cu": [1.64, 1.64, 1.64, 1.64]}, "next_atom_beyond_those_A": 2.98, "Voronoi_volume_A3": 7.0, "Bader_charge_e": -0.3}, "over_the_lowest_form_eV": {"r²SCAN": 0.21}}], "lowest_form_over_the_lowest_state_of_H_here_eV": {"r²SCAN": 0.0, "PBEsol": 0.0, "RPBE": 0.0}, "main_hops": [{"hop": 1, "between_forms": ["A", "B"], "atoms_that_move_A": [["H", 1.54]], "H_at_the_top": {"neighbours_A": {"Cu": [1.59, 1.59, 1.59]}, "next_atom_beyond_those_A": 2.13, "Voronoi_volume_A3": 6.9, "Bader_charge_e": -0.27}, "top_over_its_two_ends_eV": {"r²SCAN": [0.36, 0.15]}, "top_over_the_lowest_form_eV": {"r²SCAN": 0.36}}], "lowest_route_in_any_direction": {"hops_in_a_repeat": 2, "repeat_A": 2.53, "highest_hop": 1, "migration_barrier_eV": {"r²SCAN": 0.36, "PBEsol": 0.4, "RPBE": 0.31}}}], "at_the_boundary": [{"defect": "H on a site", "searched": {"PET-MAD": {"starts": 29, "forms": 12}, "r²SCAN": {"forms": 4}}, "forms": [{"form": "A", "H": {"height_A": 0.88, "neighbours_A": {"Cu": [1.79, 1.8, 1.82, 1.83, 1.87]}, "next_atom_beyond_those_A": 2.92, "Voronoi_volume_A3": 8.5, "from_the_nearest_Cu_site_A": 1.76, "Bader_charge_e": -0.28}, "over_the_lowest_form_eV": {"r²SCAN": 0.0}}, {"form": "B", "H": {"height_A": 1.51, "neighbours_A": {"Cu": [1.68, 1.68, 1.71]}, "next_atom_beyond_those_A": 2.56, "Voronoi_volume_A3": 10.0, "from_the_nearest_Cu_site_A": 1.06, "Bader_charge_e": -0.25}, "over_the_lowest_form_eV": {"r²SCAN": 0.02}}, {"form": "C", "H": {"height_A": 2.9, "neighbours_A": {"Cu": [1.68, 1.68, 1.76]}, "next_atom_beyond_those_A": 2.26, "Voronoi_volume_A3": 9.7, "from_the_nearest_Cu_site_A": 1.05, "Bader_charge_e": -0.24}, "over_the_lowest_form_eV": {"r²SCAN": 0.03}}], "lowest_form_over_the_lowest_state_of_H_here_eV": {"r²SCAN": 0.74, "PBEsol": 0.86, "RPBE": 0.65}}, {"defect": "H as an interstitial", "searched": {"PET-MAD": {"starts": 95, "forms": 41, "paths": 428}, "r²SCAN": {"forms": 16, "paths": 10, "further_tops_looked_at": 8}}, "forms": [{"form": "A", "H": {"height_A": 2.8, "neighbours_A": {"Cu": [1.84, 1.84, 1.85, 1.88, 1.88, 1.89]}, "next_atom_beyond_those_A": 3.12, "Voronoi_volume_A3": 6.5, "Bader_charge_e": -0.29}, "over_the_lowest_form_eV": {"r²SCAN": 0.0}}, {"form": "B", "H": {"height_A": 1.67, "neighbours_A": {"Cu": [1.76, 1.8, 1.9, 1.91, 1.95, 1.95]}, "next_atom_beyond_those_A": 3.07, "Voronoi_volume_A3": 6.7, "Bader_charge_e": -0.28}, "over_the_lowest_form_eV": {"r²SCAN": 0.02}}, {"form": "C", "H": {"height_A": 3.54, "neighbours_A": {"Cu": [1.82, 1.82, 1.87, 1.87, 1.91, 1.92]}, "next_atom_beyond_those_A": 3.09, "Voronoi_volume_A3": 6.6, "Bader_charge_e": -0.28}, "over_the_lowest_form_eV": {"r²SCAN": 0.03}}, {"form": "D", "H": {"height_A": 4.73, "neighbours_A": {"Cu": [1.8, 1.81, 1.81, 1.81, 1.89, 2.03]}, "next_atom_beyond_those_A": 3.01, "Voronoi_volume_A3": 6.4, "Bader_charge_e": -0.28}, "over_the_lowest_form_eV": {"r²SCAN": 0.06}}, {"form": "E", "H": {"height_A": 1.45, "neighbours_A": {"Cu": [1.7, 1.7, 1.7, 1.71]}, "next_atom_beyond_those_A": 2.66, "Voronoi_volume_A3": 7.3, "Bader_charge_e": -0.3}, "over_the_lowest_form_eV": {"r²SCAN": 0.11}}, {"form": "F", "H": {"height_A": 0.74, "neighbours_A": {"Cu": [1.72, 1.74, 1.85, 1.85, 1.97, 1.99]}, "next_atom_beyond_those_A": 3.03, "Voronoi_volume_A3": 6.4, "Bader_charge_e": -0.28}, "over_the_lowest_form_eV": {"r²SCAN": 0.16}}, {"form": "G", "H": {"height_A": 0.24, "neighbours_A": {"Cu": [1.73, 1.73, 1.77, 1.82, 1.87]}, "next_atom_beyond_those_A": 2.94, "Voronoi_volume_A3": 7.2, "Bader_charge_e": -0.29}, "over_the_lowest_form_eV": {"r²SCAN": 0.16}}, {"form": "H", "H": {"height_A": 2.86, "neighbours_A": {"Cu": [1.67, 1.68, 1.68, 1.69]}, "next_atom_beyond_those_A": 2.7, "Voronoi_volume_A3": 7.2, "Bader_charge_e": -0.31}, "over_the_lowest_form_eV": {"r²SCAN": 0.16}}, {"form": "I", "H": {"height_A": 2.53, "neighbours_A": {"Cu": [1.8, 1.8, 1.81, 1.83, 1.83, 1.88]}, "next_atom_beyond_those_A": 3.11, "Voronoi_volume_A3": 6.1, "Bader_charge_e": -0.28}, "over_the_lowest_form_eV": {"r²SCAN": 0.16}}, {"form": "J", "H": {"height_A": 0.82, "neighbours_A": {"Cu": [1.67, 1.69, 1.72, 1.73]}, "next_atom_beyond_those_A": 2.39, "Voronoi_volume_A3": 6.8, "Bader_charge_e": -0.28}, "over_the_lowest_form_eV": {"r²SCAN": 0.25}}, {"form": "K", "H": {"height_A": 1.6, "neighbours_A": {"Cu": [1.62, 1.62, 1.62, 1.62]}, "next_atom_beyond_those_A": 2.64, "Voronoi_volume_A3": 6.6, "Bader_charge_e": -0.32}, "over_the_lowest_form_eV": {"r²SCAN": 0.35}}], "lowest_form_over_the_lowest_state_of_H_here_eV": {"r²SCAN": 0.0, "PBEsol": 0.0, "RPBE": 0.0}, "main_hops": [{"hop": 1, "between_forms": ["B", "E"], "atoms_that_move_A": [["H", 1.42]], "H_at_the_top": {"height_A": 1.54, "neighbours_A": {"Cu": [1.67, 1.68, 1.7]}, "next_atom_beyond_those_A": 2.13, "Voronoi_volume_A3": 7.2, "Bader_charge_e": -0.27}, "top_over_its_two_ends_eV": {"r²SCAN": [0.17, 0.07]}, "top_over_the_lowest_form_eV": {"r²SCAN": 0.18}}, {"hop": 2, "between_forms": ["I", "H"], "atoms_that_move_A": [["H", 1.66]], "H_at_the_top": {"height_A": 2.74, "neighbours_A": {"Cu": [1.59, 1.59, 1.59]}, "next_atom_beyond_those_A": 2.34, "Voronoi_volume_A3": 7.1, "Bader_charge_e": -0.28}, "top_over_its_two_ends_eV": {"r²SCAN": [0.28, 0.29]}, "top_over_the_lowest_form_eV": {"r²SCAN": 0.45}}, {"hop": 3, "between_forms": ["I", "F"], "atoms_that_move_A": [["H", 1.93]], "H_at_the_top": {"height_A": 1.68, "neighbours_A": {"Cu": [1.61, 1.62, 1.64]}, "next_atom_beyond_those_A": 2.35, "Voronoi_volume_A3": 7.3, "Bader_charge_e": -0.25}, "top_over_its_two_ends_eV": {"r²SCAN": [0.28, 0.29]}, "top_over_the_lowest_form_eV": {"r²SCAN": 0.45}}, {"hop": 4, "between_forms": ["J", "K"], "atoms_that_move_A": [["H", 1.89]], "H_at_the_top": {"height_A": 1.67, "neighbours_A": {"Cu": [1.59, 1.59, 1.59]}, "next_atom_beyond_those_A": 2.02, "Voronoi_volume_A3": 6.6, "Bader_charge_e": -0.3}, "top_over_its_two_ends_eV": {"r²SCAN": [0.2, 0.1]}, "top_over_the_lowest_form_eV": {"r²SCAN": 0.45}}, {"hop": 5, "between_forms": ["G", "K"], "atoms_that_move_A": [["H", 1.37]], "H_at_the_top": {"height_A": 1.09, "neighbours_A": {"Cu": [1.59, 1.59, 1.59]}, "next_atom_beyond_those_A": 2.03, "Voronoi_volume_A3": 7.0, "Bader_charge_e": -0.3}, "top_over_its_two_ends_eV": {"r²SCAN": [0.31, 0.12]}, "top_over_the_lowest_form_eV": {"r²SCAN": 0.46}}], "lowest_route_along_[1-10]": {"hops_in_a_repeat": 2, "repeat_A": {"[1-10]": 2.53, "[55-2]": 0.0}, "highest_hop": 1, "migration_barrier_eV": {"r²SCAN": 0.18, "PBEsol": 0.2, "RPBE": 0.16}}, "lowest_route_along_[55-2]": {"hops_in_a_repeat": 18, "repeat_A": {"[1-10]": 5.06, "[55-2]": 13.14}, "highest_hop": 5, "migration_barrier_eV": {"r²SCAN": 0.46, "PBEsol": 0.53, "RPBE": 0.39}}}], "result": {"in the perfect crystal": {"carried_in_r²SCAN_by": "H as an interstitial", "activation_energy_eV": {"r²SCAN": 0.36, "PBEsol": 0.4, "RPBE": 0.31}}, "along [1-10]": {"carried_in_r²SCAN_by": "H as an interstitial", "activation_energy_eV": {"r²SCAN": 0.18, "PBEsol": 0.2, "RPBE": 0.16}}, "along [55-2]": {"carried_in_r²SCAN_by": "H as an interstitial", "activation_energy_eV": {"r²SCAN": 0.46, "PBEsol": 0.53, "RPBE": 0.39}}, "segregation_energy_eV_negative_if_bound": {"r²SCAN": -0.13, "PBEsol": -0.13, "RPBE": -0.1}, "easiest_top_over_the_lowest_state_in_the_perfect_crystal_eV": {"r²SCAN": 0.05, "PBEsol": 0.07, "RPBE": 0.06}, "easiest_direction_less_the_perfect_crystal_eV": {"r²SCAN": -0.18, "PBEsol": -0.2, "RPBE": -0.15}, "agreement": "The methods agree on the sign. In r²SCAN, PBEsol and RPBE the activation energy is lower along the boundary. They span 0.05 eV, or 25% of the largest.", "with_the_segregation_energy_counted": {"about": "That difference plus the segregation energy is the change in the activation energy of the flux of H, while it's dilute and in equilibrium with the perfect crystal. A strongly bound one soon fills its sites, and then gains less.", "easiest_direction_less_the_perfect_crystal_eV": {"r²SCAN": -0.31, "PBEsol": -0.33, "RPBE": -0.25}, "agreement": "The methods agree on the sign. In r²SCAN, PBEsol and RPBE that flux has a lower activation energy along the boundary. They span 0.08 eV, or 24% of the largest."}, "second_code": "On the same structures and the relaxations' k-points, r²SCAN gives the easiest route a migration barrier of 0.17 eV in our DFT code and 0.17 eV in VASP, 3% apart.", "log10_rates": {"about": "The common logarithm of (kT/h) exp(−E/kT), per second, with that activation energy as E. The prefactor is assumed, and entropies and correlation are left out, so it may be off by a few powers of ten.", "at_100_C": {"easiest direction": {"r²SCAN": 10.5, "PBEsol": 10.2, "RPBE": 10.7, "spread": 0.5}, "perfect crystal": {"r²SCAN": 8.0, "PBEsol": 7.5, "RPBE": 8.7, "spread": 1.2}}, "at_400_C": {"easiest direction": {"r²SCAN": 11.8, "PBEsol": 11.6, "RPBE": 11.9, "spread": 0.3}, "perfect crystal": {"r²SCAN": 10.5, "PBEsol": 10.2, "RPBE": 10.8, "spread": 0.6}}}}, "structures": {"of": "H as an interstitial, at the boundary, relaxed in r²SCAN", "cell_A": [[7.5851, 0.0, 0.0], [0.0, 13.1378, 0.0], [0.0, 0.0, 24.9664]], "boundary_at_z_A": 12.48, "symbols": "Cu Cu Cu Cu Cu Cu Cu Cu Cu Cu Cu Cu Cu Cu Cu Cu Cu Cu Cu Cu Cu Cu Cu Cu Cu Cu Cu Cu Cu Cu Cu Cu Cu Cu Cu Cu Cu Cu Cu Cu Cu Cu Cu Cu Cu Cu Cu Cu Cu Cu Cu Cu Cu Cu Cu Cu Cu Cu Cu Cu Cu Cu Cu Cu Cu Cu Cu Cu Cu Cu Cu Cu Cu Cu Cu Cu Cu Cu Cu Cu Cu Cu Cu Cu Cu Cu Cu Cu Cu Cu Cu Cu Cu Cu Cu Cu Cu Cu Cu Cu Cu Cu Cu Cu Cu Cu Cu Cu Cu Cu Cu Cu Cu Cu Cu Cu Cu Cu Cu Cu Cu Cu Cu Cu Cu Cu Cu Cu Cu Cu Cu Cu Cu Cu Cu Cu Cu Cu Cu Cu Cu Cu Cu Cu Cu Cu Cu Cu Cu Cu Cu Cu Cu Cu Cu Cu Cu Cu Cu Cu Cu Cu Cu Cu Cu Cu Cu Cu Cu Cu Cu Cu Cu Cu Cu Cu Cu Cu Cu Cu Cu Cu Cu Cu Cu Cu Cu Cu Cu Cu Cu Cu Cu Cu Cu Cu Cu Cu Cu Cu Cu Cu Cu Cu Cu Cu Cu Cu Cu Cu Cu Cu Cu Cu Cu Cu H", "lowest_form_A": [[0.0, 7.56, 0.28], [1.26, 2.94, 0.72], [0.0, 10.71, 0.96], [1.26, 5.5, 1.0], [1.26, 12.79, 1.4], [1.26, 6.22, 23.57], [1.26, 12.07, 23.96], [0.0, 4.14, 24.01], [1.26, 9.51, 24.25], [0.0, 0.99, 24.68], [2.53, 7.56, 0.28], [3.79, 2.94, 0.72], [2.53, 10.71, 0.96], [3.79, 5.5, 1.0], [3.79, 12.79, 1.4], [3.79, 6.22, 23.57], [3.79, 12.07, 23.96], [2.53, 4.14, 24.01], [3.79, 9.51, 24.25], [2.53, 0.99, 24.68], [5.06, 7.56, 0.28], [6.32, 2.94, 0.72], [5.06, 10.71, 0.96], [6.32, 5.5, 1.0], [6.32, 12.79, 1.4], [6.32, 6.22, 23.57], [6.32, 12.07, 23.96], [5.06, 4.14, 24.01], [6.32, 9.51, 24.25], [5.06, 0.99, 24.68], [1.26, 8.72, 2.04], [0.0, 1.59, 2.29], [-0.0, 4.09, 2.63], [-0.0, 6.68, 3.0], [1.26, 10.97, 3.09], [1.27, 0.13, 3.81], [-0.0, 9.14, 4.17], [1.26, 2.54, 4.23], [1.26, 4.98, 4.6], [-0.0, 11.62, 5.16], [1.25, 7.34, 5.24], [-0.0, 0.9, 5.81], [1.26, 9.86, 6.25], [-0.01, 3.29, 6.24], [-0.01, 5.67, 6.67], [1.26, 12.38, 7.24], [-0.01, 8.09, 7.32], [1.24, 1.6, 7.87], [1.25, 4.04, 8.25], [-0.01, 10.57, 8.32], [1.25, 6.45, 8.67], [1.25, 8.74, 9.4], [-0.01, 13.04, 9.49], [-0.01, 2.48, 9.85], [-0.02, 4.98, 10.2], [1.25, 10.98, 10.46], [1.25, 6.92, 11.09], [1.24, 1.08, 11.5], [-0.02, 9.0, 11.54], [1.25, 3.63, 11.78], [-0.01, 12.15, 12.21], [-0.02, 5.58, 12.77], [1.25, 10.2, 13.21], [-0.02, 2.44, 13.46], [1.25, 7.65, 13.5], [1.25, 0.36, 13.89], [1.25, 4.43, 14.53], [-0.02, 11.55, 14.78], [-0.01, 9.06, 15.13], [-0.01, 6.47, 15.49], [1.25, 2.17, 15.58], [1.25, 13.02, 16.31], [-0.01, 4.0, 16.66], [1.25, 10.6, 16.73], [1.25, 8.17, 17.09], [-0.01, 1.52, 17.66], [1.26, 5.81, 17.72], [-0.01, 12.24, 18.31], [1.26, 3.29, 18.73], [-0.01, 9.86, 18.73], [-0.0, 7.47, 19.15], [1.25, 0.77, 19.74], [-0.0, 5.06, 19.8], [1.26, 11.54, 20.37], [1.26, 9.11, 20.73], [-0.0, 2.57, 20.8], [1.27, 6.7, 21.15], [1.26, 4.4, 21.88], [-0.0, 0.11, 21.97], [-0.0, 10.65, 22.34], [0.0, 8.16, 22.68], [1.26, 2.15, 22.93], [3.79, 8.72, 2.03], [2.53, 1.59, 2.29], [2.53, 4.09, 2.63], [2.53, 6.68, 3.0], [3.79, 10.97, 3.09], [3.8, 0.13, 3.82], [2.52, 9.14, 4.17], [3.79, 2.54, 4.23], [3.79, 4.98, 4.6], [2.53, 11.62, 5.16], [3.78, 7.34, 5.24], [2.52, 0.9, 5.81], [3.79, 9.86, 6.24], [2.52, 3.29, 6.24], [2.52, 5.68, 6.67], [3.79, 12.37, 7.22], [2.52, 8.09, 7.32], [3.78, 1.61, 7.85], [3.78, 4.05, 8.24], [2.52, 10.58, 8.32], [3.78, 6.45, 8.67], [3.78, 8.74, 9.4], [2.49, 12.99, 9.48], [2.5, 2.51, 9.86], [2.51, 4.99, 10.2], [3.78, 10.97, 10.48], [3.78, 6.92, 11.1], [3.78, 1.1, 11.54], [2.51, 8.99, 11.54], [3.77, 3.66, 11.79], [2.51, 12.15, 12.21], [2.51, 5.6, 12.78], [3.78, 10.2, 13.21], [2.51, 2.44, 13.45], [3.78, 7.65, 13.5], [3.78, 0.36, 13.9], [3.78, 4.43, 14.53], [2.51, 11.55, 14.78], [2.51, 9.06, 15.12], [2.52, 6.47, 15.49], [3.78, 2.17, 15.58], [3.78, 13.02, 16.31], [2.52, 4.0, 16.66], [3.78, 10.6, 16.73], [3.78, 8.17, 17.09], [2.52, 1.52, 17.66], [3.79, 5.81, 17.72], [2.52, 12.24, 18.31], [3.78, 3.29, 18.73], [2.52, 9.86, 18.73], [2.52, 7.47, 19.15], [3.78, 0.77, 19.74], [2.53, 5.06, 19.8], [3.79, 11.54, 20.37], [3.79, 9.11, 20.73], [2.52, 2.57, 20.8], [3.8, 6.7, 21.15], [3.79, 4.4, 21.88], [2.52, 0.11, 21.97], [2.53, 10.65, 22.34], [2.53, 8.16, 22.68], [3.79, 2.15, 22.93], [6.32, 8.72, 2.04], [5.06, 1.59, 2.29], [5.06, 4.09, 2.63], [5.05, 6.68, 3.0], [6.32, 10.97, 3.09], [6.32, 0.13, 3.82], [5.05, 9.14, 4.17], [6.32, 2.54, 4.23], [6.32, 4.98, 4.6], [5.06, 11.62, 5.16], [6.31, 7.34, 5.24], [5.06, 0.9, 5.81], [6.31, 9.86, 6.25], [5.05, 3.29, 6.24], [5.05, 5.68, 6.67], [6.32, 12.38, 7.24], [5.04, 8.09, 7.32], [6.32, 1.6, 7.87], [6.31, 4.04, 8.25], [5.04, 10.58, 8.32], [6.3, 6.45, 8.67], [6.31, 8.74, 9.4], [5.07, 12.99, 9.48], [5.07, 2.51, 9.86], [5.04, 4.99, 10.2], [6.31, 10.98, 10.46], [6.31, 6.92, 11.09], [6.32, 1.08, 11.5], [5.04, 8.99, 11.54], [6.3, 3.63, 11.78], [5.04, 12.16, 12.21], [5.04, 5.6, 12.78], [6.3, 10.2, 13.21], [5.04, 2.43, 13.45], [6.31, 7.65, 13.5], [6.31, 0.36, 13.89], [6.3, 4.43, 14.53], [5.04, 11.55, 14.78], [5.04, 9.06, 15.12], [5.05, 6.47, 15.49], [6.3, 2.17, 15.58], [6.3, 13.02, 16.31], [5.04, 4.0, 16.66], [6.31, 10.61, 16.73], [6.31, 8.17, 17.09], [5.04, 1.52, 17.66], [6.32, 5.81, 17.72], [5.04, 12.24, 18.31], [6.31, 3.29, 18.73], [5.05, 9.86, 18.73], [5.05, 7.47, 19.15], [6.31, 0.77, 19.74], [5.06, 5.06, 19.8], [6.32, 11.54, 20.37], [6.32, 9.11, 20.73], [5.05, 2.57, 20.8], [6.32, 6.7, 21.15], [6.32, 4.4, 21.88], [5.05, 0.11, 21.97], [5.06, 10.65, 22.34], [5.06, 8.16, 22.68], [6.32, 2.15, 22.93], [3.78, 1.15, 9.68]], "top_of_the_easiest_route_A": [[0.0, 7.56, 0.28], [1.26, 2.94, 0.72], [0.0, 10.71, 0.96], [1.26, 5.5, 1.0], [1.26, 12.79, 1.4], [1.26, 6.22, 23.57], [1.26, 12.07, 23.96], [0.0, 4.14, 24.01], [1.26, 9.51, 24.25], [0.0, 0.99, 24.68], [2.53, 7.56, 0.28], [3.79, 2.94, 0.72], [2.53, 10.71, 0.96], [3.79, 5.5, 1.0], [3.79, 12.79, 1.4], [3.79, 6.22, 23.57], [3.79, 12.07, 23.96], [2.53, 4.14, 24.01], [3.79, 9.51, 24.25], [2.53, 0.99, 24.68], [5.06, 7.56, 0.28], [6.32, 2.94, 0.72], [5.06, 10.71, 0.96], [6.32, 5.5, 1.0], [6.32, 12.79, 1.4], [6.32, 6.22, 23.57], [6.32, 12.07, 23.96], [5.06, 4.14, 24.01], [6.32, 9.51, 24.25], [5.06, 0.99, 24.68], [1.26, 8.72, 2.03], [0.0, 1.59, 2.29], [-0.0, 4.09, 2.63], [-0.0, 6.68, 3.0], [1.26, 10.97, 3.08], [1.27, 0.13, 3.81], [-0.0, 9.14, 4.17], [1.26, 2.55, 4.23], [1.26, 4.99, 4.6], [-0.0, 11.62, 5.15], [1.25, 7.34, 5.24], [-0.0, 0.91, 5.8], [1.25, 9.86, 6.24], [-0.01, 3.3, 6.24], [-0.01, 5.68, 6.67], [1.26, 12.38, 7.21], [-0.02, 8.1, 7.32], [1.26, 1.62, 7.86], [1.25, 4.05, 8.24], [-0.02, 10.58, 8.3], [1.25, 6.46, 8.67], [1.24, 8.75, 9.4], [-0.03, 13.04, 9.32], [-0.01, 2.5, 9.83], [-0.02, 4.99, 10.2], [1.24, 11.0, 10.45], [1.25, 6.93, 11.1], [1.29, 1.11, 11.52], [-0.02, 9.01, 11.54], [1.24, 3.63, 11.77], [-0.03, 12.08, 12.31], [-0.02, 5.58, 12.77], [1.25, 10.16, 13.24], [-0.02, 2.44, 13.46], [1.25, 7.63, 13.51], [1.25, 0.36, 13.92], [1.25, 4.44, 14.53], [-0.02, 11.55, 14.8], [-0.02, 9.04, 15.14], [-0.01, 6.47, 15.5], [1.24, 2.18, 15.59], [1.24, 13.02, 16.32], [-0.01, 4.01, 16.67], [1.25, 10.6, 16.73], [1.25, 8.17, 17.1], [-0.02, 1.52, 17.66], [1.26, 5.81, 17.73], [-0.02, 12.24, 18.31], [1.25, 3.29, 18.73], [-0.01, 9.86, 18.74], [-0.0, 7.47, 19.16], [1.25, 0.76, 19.74], [-0.0, 5.06, 19.81], [1.26, 11.54, 20.37], [1.26, 9.11, 20.74], [-0.0, 2.57, 20.8], [1.27, 6.7, 21.15], [1.27, 4.4, 21.88], [-0.01, 0.11, 21.97], [-0.0, 10.65, 22.34], [0.0, 8.16, 22.68], [1.26, 2.15, 22.93], [3.79, 8.72, 2.03], [2.53, 1.59, 2.28], [2.53, 4.09, 2.63], [2.52, 6.68, 3.01], [3.79, 10.97, 3.08], [3.79, 0.13, 3.81], [2.52, 9.14, 4.17], [3.79, 2.55, 4.23], [3.79, 4.98, 4.6], [2.53, 11.62, 5.15], [3.78, 7.34, 5.24], [2.53, 0.91, 5.8], [3.78, 9.86, 6.24], [2.52, 3.3, 6.24], [2.52, 5.68, 6.67], [3.78, 12.38, 7.22], [2.51, 8.1, 7.32], [3.78, 1.61, 7.86], [3.78, 4.04, 8.25], [2.51, 10.59, 8.32], [3.77, 6.45, 8.67], [3.77, 8.75, 9.4], [2.53, 13.05, 9.43], [2.52, 2.49, 9.84], [2.51, 4.99, 10.2], [3.77, 11.02, 10.46], [3.77, 6.93, 11.09], [3.8, 1.05, 11.47], [2.5, 9.01, 11.54], [3.77, 3.62, 11.76], [2.52, 12.13, 12.25], [2.51, 5.58, 12.77], [3.77, 10.18, 13.23], [2.51, 2.44, 13.45], [3.78, 7.64, 13.5], [3.77, 0.36, 13.89], [3.78, 4.43, 14.53], [2.5, 11.55, 14.79], [2.51, 9.05, 15.14], [2.52, 6.47, 15.5], [3.77, 2.17, 15.58], [3.77, 13.02, 16.31], [2.52, 4.0, 16.67], [3.78, 10.6, 16.73], [3.78, 8.17, 17.1], [2.51, 1.52, 17.66], [3.79, 5.81, 17.73], [2.51, 12.24, 18.31], [3.78, 3.29, 18.73], [2.52, 9.86, 18.74], [2.52, 7.47, 19.16], [3.78, 0.76, 19.74], [2.53, 5.06, 19.81], [3.78, 11.54, 20.37], [3.79, 9.11, 20.74], [2.52, 2.57, 20.8], [3.8, 6.7, 21.15], [3.79, 4.4, 21.88], [2.52, 0.11, 21.97], [2.53, 10.65, 22.34], [2.53, 8.16, 22.68], [3.79, 2.15, 22.93], [6.32, 8.72, 2.03], [5.06, 1.59, 2.29], [5.06, 4.09, 2.63], [5.05, 6.68, 3.01], [6.32, 10.97, 3.08], [6.32, 0.13, 3.81], [5.05, 9.14, 4.17], [6.32, 2.55, 4.23], [6.32, 4.99, 4.6], [5.05, 11.63, 5.15], [6.31, 7.34, 5.24], [5.05, 0.91, 5.8], [6.31, 9.86, 6.24], [5.05, 3.3, 6.24], [5.04, 5.68, 6.67], [6.3, 12.38, 7.21], [5.04, 8.1, 7.32], [6.31, 1.62, 7.86], [6.31, 4.05, 8.24], [5.04, 10.58, 8.31], [6.3, 6.45, 8.67], [6.3, 8.75, 9.4], [5.03, 13.04, 9.45], [5.05, 2.48, 9.85], [5.04, 4.99, 10.2], [6.29, 10.99, 10.45], [6.3, 6.93, 11.1], [6.32, 1.05, 11.48], [5.03, 9.0, 11.54], [6.3, 3.61, 11.76], [5.03, 12.13, 12.23], [5.04, 5.58, 12.77], [6.29, 10.17, 13.24], [5.04, 2.44, 13.45], [6.31, 7.63, 13.5], [6.29, 0.37, 13.9], [6.3, 4.43, 14.53], [5.03, 11.56, 14.79], [5.04, 9.05, 15.14], [5.04, 6.47, 15.5], [6.3, 2.18, 15.59], [6.3, 13.02, 16.32], [5.04, 4.01, 16.67], [6.3, 10.6, 16.73], [6.31, 8.17, 17.1], [5.04, 1.52, 17.66], [6.31, 5.81, 17.73], [5.04, 12.24, 18.31], [6.31, 3.29, 18.73], [5.05, 9.86, 18.74], [5.05, 7.47, 19.16], [6.31, 0.76, 19.74], [5.06, 5.06, 19.81], [6.31, 11.54, 20.37], [6.32, 9.11, 20.74], [5.05, 2.57, 20.8], [6.32, 6.7, 21.15], [6.32, 4.4, 21.88], [5.05, 0.11, 21.97], [5.05, 10.65, 22.34], [5.06, 8.16, 22.68], [6.32, 2.15, 22.93], [0.38, 12.94, 10.94]]}, "run_times": ["search for forms and paths on the learned potential PET-MAD, 12 runs (108 to 217 atoms): 1 to 452 s each on 8 vCPUs (AMD EPYC, AMD EPYC 9755, Intel Xeon).", "search for forms and paths on the learned potential PET-MAD (217 atoms): 7,919 s on 16 vCPUs (AMD EPYC 9755).", "force constants on the learned potential PET-MAD, from which DFT's optimiser starts, 14 runs (216 to 217 atoms): 103 to 328 s each on 8 vCPUs (AMD EPYC 9755).", "r²SCAN relaxations of forms, paths and saddles in our DFT code, 16 runs (216 to 217 atoms): 22 to 68 s each on one H100.", "r²SCAN single point, with a search for lower electronic states, in our DFT code, 20 runs (108 to 217 atoms): 42 to 85 s each on one H100.", "PBEsol stresses of the perfect crystal, for its lattice, in our DFT code (1 atoms): 4 s on 16 vCPUs (AMD EPYC).", "PBEsol single point, with a search for lower electronic states, in our DFT code, 10 runs (108 to 217 atoms): 22 to 37 s each on one H100.", "RPBE stresses of the perfect crystal, for its lattice, in our DFT code (1 atoms): 5 s on 16 vCPUs (AMD EPYC).", "RPBE single point, with a search for lower electronic states, in our DFT code, 10 runs (108 to 217 atoms): 26 to 39 s each on one H100.", "r²SCAN single point, with a search for lower electronic states, in our DFT code (216 atoms): 805 s on 32 vCPUs (AMD EPYC).", "r²SCAN relaxations of forms, paths and saddles in our DFT code, 4 runs (108 to 109 atoms): 180 to 434 s each on 8 vCPUs (AMD EPYC, AMD EPYC 9755).", "r²SCAN single point, with a search for lower electronic states, in our DFT code, 4 runs (108 to 109 atoms): 494 to 592 s each on 16 vCPUs (AMD EPYC).", "PBEsol single point, with a search for lower electronic states, in our DFT code, 2 runs (109 atoms): 425 to 431 s each on 16 vCPUs (AMD EPYC 9755).", "RPBE single point, with a search for lower electronic states, in our DFT code, 2 runs (109 atoms): 459 to 917 s each on 16 vCPUs (Intel Xeon 6975P-C, Intel Xeon Platinum 8375C)."]}